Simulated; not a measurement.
{"formula": "BaLa2In2Se7", "space_group": "Pbam", "property": "relaxed structure and ground state", "method": {"name": "r²SCAN", "program": "dft", "in_general": "The crystal is relaxed with density functional theory in a plane-wave PAW code, using r²SCAN, a meta-GGA functional, with spin. DFT starts from a learned potential's guess (PET-MAD or PET-OMat) where that lies near the starting structure, and from the starting structure too where the guess goes far. A few collinear magnetic orders are tried wherever a moment survives, and the relaxation keeps the starting symmetry unless such an order lowers it. All this is at 0 K, for perfectly ordered crystals, without zero-point energy, spin–orbit coupling, a Hubbard U or long-range dispersion forces."}, "values": {"volume_Å3_per_atom": 28.11, "density_g_per_cm3": 5.89, "formation_energy_eV_per_atom": -1.714, "cohesive_energy_eV_per_atom": 4.41, "band_gap_eV": 1.22, "least_direct_gap_eV": 1.22, "magnetic_order": "none"}, "structure": {"cell": {"a": 12.228, "b": 13.06, "c": 4.225}, "sites": [["Ba", "2a", 0, 0, 0], ["La", "4g", 0.1178, 0.3567, 0], ["In", "4h", 0.2136, 0.6207, 0.5], ["Se", "2d", 0, 0.5, 0.5], ["Se", "4g", 0.1415, 0.7157, 0], ["Se", "4h", 0.0811, 0.1945, 0.5], ["Se", "4h", 0.212, 0.9353, 0.5]], "relaxed_in": "r²SCAN", "starting_structure": "a calculated one from the Open Quantum Materials Database", "before_relaxation": {"space_group": "Pbam", "cell": {"a": 12.231, "b": 13.044, "c": 4.237}, "sites": [["Ba", "2a", 0, 0, 0], ["La", "4g", 0.117, 0.3579, 0], ["In", "4h", 0.215, 0.6214, 0.5], ["Se", "2d", 0, 0.5, 0.5], ["Se", "4g", 0.1415, 0.7184, 0], ["Se", "4h", 0.0779, 0.1959, 0.5], ["Se", "4h", 0.2113, 0.9338, 0.5]]}}, "notes_on_the_results": {"notes": ["Relaxed BaLa₂In₂Se₇: space group Pbam, 24 atoms in the primitive cell, 28.11 Å³ per atom, 5.89 g/cm³", "Neighbours: Ba has 10 Se (8 at 3.45 and 2 at 4.10 Å). La has 8 Se at 3.03 to 3.47 Å. In has 5 Se (4 at 2.59 to 2.69 and 1 at 3.05 Å). Se1 has 2 In at 3.05 Å and 4 La at 3.17 Å. Se2 has 2 In at 2.60 Å (108° apart), 2 La at 3.31 and 3.47 Å and 1 Ba at 4.10 Å. Se3 and Se4 have 1 In at 2.59 to 2.69 Å, 2 La at 3.03 to 3.14 Å and 2 Ba at 3.45 Å.", "Formation energy: −1.714 eV per atom, from bcc Ba (space group Im-3m), double hcp La (space group P6_3/mmc), tetragonal In (space group I4/mmm) and trigonal Se (space group P3_121).", "Magnetism: no moments survive from a start with parallel spins.", "Band gap (r²SCAN): 1.22 eV, direct, at Γ."]}, "run_times": {"this_calculation": ["The learned potential PET-MAD, first guess at the structure, which DFT may not use (24 atoms): 11 s on 4 vCPUs (AMD EPYC).", "r²SCAN single point (24 atoms, 20 k-points, spin-polarised): 30 s on 4 vCPUs (AMD EPYC).", "r²SCAN single point (24 atoms, 81 k-points): 12 s on 16 vCPUs (AMD EPYC).", "r²SCAN relaxation (24 atoms, 20 k-points, 6 steps): 27 s on 16 vCPUs (AMD EPYC).", "r²SCAN single point with band energies (24 atoms, 20 k-points, bands at 54 k-points): 20 s on 16 vCPUs (AMD EPYC).", "r²SCAN single point with band energies (24 atoms, 20 k-points, bands at 4 k-points): 17 s on 4 vCPUs (AMD EPYC).", "Together these used 20 vCPU-minutes."]}}